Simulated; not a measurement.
{"formula": "W2Ni8Pt", "space_group": "C2/m", "property": "relaxed structure and formation energy", "method": {"name": "r²SCAN", "program": "dft", "known_error": "On magnetic metals in our tests, it missed measured formation enthalpies by 0.08 eV per atom and volumes by 2% on average. Its competing phases and elements may have used any of our builds. Put on one zero, their energies agreed within 0.13 meV per atom in nine of ten, but about one magnetic run in fifty ended in another state."}, "notes": ["A learned potential took the relaxation's first steps, and DFT finished it. No distortion of lower symmetry was looked for, except any that an order of spins or orbitals brings, so the crystal may be unstable against one.", "The values with spin–orbit coupling rest on a further run, with no atom moved and the spins started along c. All the others leave it out.", "The hull is built from a list of measured and predicted phases of these elements, in the same method. Most of those were relaxed by a learned potential and then loosely by DFT, which in a few left the potential's cell as it was.", "In our tests the cohesive energies of 22 transition metals missed by 0.4 eV per atom on average, and a compound carries its elements' errors in proportion.", "The states at the Fermi level are averaged over about 0.1 eV.", "A label such as Ni1 counts that element's sites, in the structure's order.", "The formation energy is relative to bcc W, ferromagnetic fcc Ni and fcc Pt.", "Our list of phases has no other structure of this formula, so none was compared."], "caution": "Some of these results are doubtful; see the notes after them.", "values": {"formation_energy_eV_per_atom": -0.048, "energy_above_hull_meV_per_atom": 52, "cohesive_energy_eV_per_atom": 5.4, "band_gap_eV": 0.0, "states_at_fermi_level_per_eV_per_atom": 0.74, "unenhanced_sommerfeld_coefficient_mJ_per_K2_per_mol_of_atoms": 1.73, "density_g_per_cm3": 13.21, "volume_Å3_per_atom": 11.8, "magnetic_order": "antiferromagnetic", "kind_of_order_is_decided_in_this_method": false, "net_moment_μB_per_formula_unit": 0.0, "formation_energy_with_spin_orbit_eV_per_atom": -0.044, "band_gap_with_spin_orbit_eV": 0.0, "states_at_fermi_level_with_spin_orbit_per_eV_per_atom": 0.75, "dimensions_of_bonding": 3, "is_polar": false, "nearest_neighbours_Å": {"W–Ni": 2.46, "Ni–Ni": 2.5, "Ni–Pt": 2.55}, "neighbours": {"W": "10 Ni at 2.46 to 2.63 Å and 2 Pt at 2.65 Å [cuboctahedron]", "Ni1": "9 Ni at 2.50 to 2.61 Å, 2 W at 2.54 Å and 1 Pt at 2.57 Å [cuboctahedron]", "Ni2": "3 W (1 at 2.48 and 2 at 2.58 Å), 8 Ni at 2.52 to 2.57 Å and 1 Pt at 2.58 Å [cuboctahedron]", "Ni3": "3 W (1 at 2.46 and 2 at 2.50 Å) and 9 Ni (2 at 2.51, 5 at 2.54 and 2 at 2.60 Å) [cuboctahedron]", "Ni4": "8 Ni at 2.50 to 2.61 Å, 2 Pt at 2.55 Å and 2 W at 2.62 and 2.63 Å [cuboctahedron]", "Pt": "8 Ni (4 at 2.55, 2 at 2.57 and 2 at 2.58 Å) and 4 W at 2.65 Å [cuboctahedron]"}, "shortest_distances_of_other_pairs_Å": {"W–W": 3.64, "Pt–Pt": 3.64}, "lowest_mixture_of_other_formulas": [{"formula": "WNi4", "space_group": "I4/m", "share_of_atoms": 0.455, "formation_energy_eV_per_atom": -0.061, "structure_is_from": "the Materials Project"}, {"formula": "WNi2Pt", "space_group": "Pnma", "share_of_atoms": 0.364, "formation_energy_eV_per_atom": -0.197, "structure_is_by_analogy": true}, {"formula": "Ni", "share_of_atoms": 0.182}], "energy_above_that_mixture_meV_per_atom": 52}, "structure": {"cell": {"a": 13.091, "b": 3.64, "c": 5.609, "beta": 103.79}, "sites": [["W", "4i", 0.3579, 0, 0.8039], ["Ni", "4i", 0.0905, 0, 0.4603], ["Ni", "4i", 0.1839, 0, 0.9081], ["Ni", "4i", 0.2706, 0, 0.3642], ["Ni", "4i", 0.4515, 0, 0.273], ["Pt", "2a", 0, 0, 0]], "relaxed_in": "r²SCAN", "before_relaxation": {"source": "a calculated one from the Alexandria database", "space_group": "C2/m", "cell": {"a": 13.241, "b": 3.675, "c": 5.685, "beta": 103.95}, "sites": [["W", "4i", 0.3579, 0, 0.8048], ["Ni", "4i", 0.0907, 0, 0.4597], ["Ni", "4i", 0.1839, 0, 0.9085], ["Ni", "4i", 0.2707, 0, 0.3646], ["Ni", "4i", 0.452, 0, 0.2726], ["Pt", "2a", 0, 0, 0]]}}, "notes_on_the_results": {"notes": ["The magnetic order is undecided, since the lowest states are too close to rank with confidence. Only some starts reach its moments, and DFT often gives such a metal moments that the real one lacks, so this one's may not be real."]}, "run_times": {"relaxation_and_ground_state": ["The learned potential PET-OMat, first guess at the structure, which DFT may not use (11 atoms): 13 s on 4 vCPUs (AMD EPYC).", "r²SCAN single point, 3 runs (11 atoms): from 13 s (280 k-points, light settings) to 21 s (80 k-points, spin-polarised) on 4 vCPUs, summing to 52 s.", "r²SCAN single point, 31 runs: from 11 s (11 atoms, 280 k-points, spin-polarised, light settings) to 77 s (22 atoms, 432 k-points, spin-polarised) on 16 vCPUs, summing to 16 min.", "r²SCAN relaxation (11 atoms, 336 k-points, 6 steps): 14 s on 16 vCPUs (AMD EPYC).", "r²SCAN single point with band energies (22 atoms, 432 k-points, bands at 262 k-points, spin-polarised): 2.5 min on 16 vCPUs (AMD EPYC).", "r²SCAN single point with density of states (22 atoms, 90 k-points, 720-point k-mesh for the density of states, spin-polarised): 67 s on 16 vCPUs (AMD EPYC).", "r²SCAN+SOC single point with density of states (22 atoms, 90 k-points, 720-point k-mesh for the density of states): 4.8 min on 16 vCPUs (AMD EPYC).", "Together these used 6.5 vCPU-hours."]}}